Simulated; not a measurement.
{"material": "amorphous Al₅₈Sr₂₈Si₁₄ oxynitride with 47% N", "family": "silicate glasses and oxynitrides", "design": {"base": "Al", "second": "Si", "second_percent": 14, "third": "Sr", "third_percent": 28, "fourth": null, "fourth_percent": 0, "nitrogen": 47}, "nominal_atomic_percent": {"Al": 26.88, "N": 25.22, "O": 28.44, "Si": 6.49, "Sr": 12.98}, "method": "One cell of this glass, which learned potentials quenched from the melt and DFT then relaxed. One cell's values scatter about the glass's. Springs kept the hot anions from pairing. So fast a quench leaves more disorder than a real glass has, and the composition may really crystallise or unmix. VASP then calculated the cells in r²SCAN+rVV10 at one k-point, without spin. A cell counts as relaxed if no force is over 0.15 eV/Å. A learned potential proposes how the ions follow a strain or a field, and directions in which it slides are pinned. That can leave one cell's modulus a fifth too high. The moduli are Voigt's averages, an upper bound. Neighbours are counted within 1.32 times the cation's usual distance to its three nearest anions, and their means are over the cations. The mean bond length averages each kind of bond's median. The formation energy is from the elements' crystals and molecules, whose runs had their own cutoff and k-meshes, with no correction. The electrons' responses are plain r²SCAN's. The spectrum is of independent electrons on a finer mesh, with the empty bands raised by HSE06's shift. Tauc's line is fitted where α is 30,000 to 200,000 per cm, and no gap is given where it ends well below the cells' lowest transitions. The index is at 633 nm, from ε∞ in a finite field, with that spectrum's dispersion.", "check_against_measurements": {"summary": "Against measurements on dense films and bulk glasses of oxides and oxynitrides, this method's mean error, and its root-mean-square error in a change, were: density 1% low and 5% (45 cases); Young's modulus 18% low and 21% (29 cases); index 1% high and 3% (34 cases); dielectric constant κ 3% low and 37% (76 cases); Tauc gap 13% low and 23% (31 cases, and 1 with no value). Over amorphous materials of all sorts, they were 1% high and 2% for 50 bond lengths, and 1% high and 13% for 53 coordination numbers. No formation energy or thermal conductivity was compared.", "properties": {"density": {"bar": "met", "least_change_taken_as_resolved": "12%"}, "Young's modulus": {"bar": "missed, with an error in a change of 21% (23% among films), against a bar of 11% and 64% for predicting no change", "least_change_taken_as_resolved": "26%"}, "refractive index": {"bar": "missed, with an error in a change of 4.1% among films, against a bar of 3.5% and 19% for predicting no change", "least_change_taken_as_resolved": "7%"}, "dielectric constant κ": {"bar": "missed, with an error in a change of 37% (45% among films), against a bar of 15% and 90% for predicting no change", "least_change_taken_as_resolved": "45%"}, "Tauc gap": {"bar": "missed, with an error in a change of 23%, against a bar of 9% and 39% for predicting no change", "least_change_taken_as_resolved": "26%"}, "mean bond length": {"bar": "missed, with an error in a change of 2.7% among films, against a bar of 2% and 22% for predicting no change", "least_change_taken_as_resolved": "4%"}, "mean coordination number": {"bar": "missed, with an error in a change of 13% (15% among films), against a bar of 10% and 69% for predicting no change", "least_change_taken_as_resolved": "17%"}}}, "atoms_in_the_cell": {"Al": 27, "N": 25, "O": 28, "Si": 6, "Sr": 13}, "density_g_per_cm3": 3.554, "youngs_modulus_gpa": 121.076, "mean_coordination": 4.783, "mean_bond_length_angstrom": 2.148, "formation_energy_ev_per_atom": -2.28, "static_dielectric_constant": 10.679, "refractive_index": 1.877, "tauc_gap_ev": 4.258, "bulk_modulus_gpa": 96.887, "shear_modulus_gpa": 46.866, "electronic_dielectric_constant": 3.416, "hse06_gap_between_levels_at_gamma_ev": 3.685, "failures": [], "structure_from_the_learned_potential": {"cubic_cell_side_angstrom": 11.017, "positions_angstrom": {"Al": [[4.046, 7.37, 2.033], [5.684, 1.895, 7.335], [6.42, 2.609, 10.346], [5.28, 3.309, 1.5], [8.374, 4.691, 2.191], [6.327, 9.118, 3.16], [8.981, 7.364, 1.699], [3.83, 1.089, 9.648], [2.831, 9.539, 0.13], [10.356, 6.783, 7.922], [7.635, 0.04, 5.497], [6.55, 10.8, 8.874], [9.166, 4.447, 10.24], [3.86, 4.151, 9.575], [8.5, 6.914, 10.136], [10.964, 3.216, 1.222], [0.938, 8.661, 2.48], [4.467, 5.429, 6.618], [1.231, 0.608, 7.752], [3.288, 0.719, 6.211], [1.008, 9.166, 9.271], [5.974, 8.418, 10.504], [2.506, 2.824, 1.085], [8.653, 10.011, 10.562], [6.253, 5.611, 0.675], [1.259, 3.327, 9.561], [3.137, 4.375, 3.516]], "N": [[0.812, 7.383, 8.899], [6.855, 10.192, 10.992], [2.661, 8.554, 1.647], [5.324, 4.211, 10.768], [5.303, 7.214, 0.711], [8.061, 3.099, 9.887], [9.247, 5.785, 8.932], [9.348, 10.784, 6.068], [6.51, 4.442, 2.321], [8.416, 10.297, 8.721], [5.59, 1.473, 9.137], [6.205, 0.139, 6.816], [0.318, 10.435, 2.59], [1.171, 10.188, 10.83], [0.165, 10.231, 8.082], [6.678, 9.45, 4.95], [8.315, 5.756, 0.581], [6.025, 1.718, 0.928], [9.644, 3.392, 2.374], [3.953, 10.678, 4.927], [5.36, 9.416, 9.077], [2.882, 2.576, 10.272], [3.741, 2.929, 2.435], [2.154, 4.912, 9.16], [3.115, 0.132, 8.108]], "O": [[1.565, 1.101, 6.04], [0.503, 5.719, 6.994], [4.227, 2.178, 6.343], [2.88, 8.859, 9.403], [1.414, 4.19, 1.358], [5.997, 6.223, 6.476], [4.359, 8.975, 6.79], [9.063, 8.333, 11.005], [3.126, 5.98, 2.719], [7.894, 8.511, 2.57], [1.622, 3.85, 4.261], [7.8, 1.184, 4.189], [4.196, 4.755, 4.988], [5.502, 10.442, 2.3], [3.013, 6.412, 7.045], [9.744, 0.159, 0.375], [0.707, 2.233, 8.293], [5.008, 7.931, 3.423], [4.053, 10.943, 0.146], [4.563, 4.286, 7.956], [9.506, 8.196, 7.125], [8.816, 6.128, 3.221], [0.862, 7.996, 4.14], [6.917, 7.244, 9.542], [7.018, 2.877, 6.767], [10.77, 3.66, 10.502], [10.793, 7.426, 1.794], [0.928, 1.645, 1.193]], "Si": [[5.695, 0.071, 0.813], [1.724, 6.18, 8.072], [5.286, 10.103, 5.752], [3.918, 9.572, 8.3], [9.63, 9.897, 7.496], [0.269, 11.014, 0.978]], "Sr": [[6.959, 4.811, 8.214], [10.698, 1.309, 4.34], [6.472, 6.215, 4.129], [9.61, 8.773, 4.485], [6.904, 8.207, 7.363], [2.092, 3.576, 6.486], [9.128, 1.836, 8.127], [5.9, 2.685, 4.501], [0.192, 5.576, 3.571], [3.134, 0.172, 2.797], [3.039, 7.887, 4.963], [8.254, 1.356, 1.891], [1.475, 6.38, 0.258]]}}, "structure_relaxed_by_dft": {"cubic_cell_side_angstrom": 10.982, "positions_angstrom": {"Al": [[4.02, 7.349, 2.044], [5.681, 1.881, 7.298], [6.379, 2.606, 10.318], [5.255, 3.316, 1.497], [8.344, 4.692, 2.203], [6.296, 9.086, 3.148], [8.949, 7.339, 1.69], [3.815, 1.074, 9.611], [2.831, 9.504, 0.136], [10.316, 6.75, 7.878], [7.614, 0.045, 5.476], [6.539, 10.767, 8.889], [9.133, 4.425, 10.233], [3.844, 4.128, 9.538], [8.486, 6.887, 10.096], [10.949, 3.228, 1.247], [0.916, 8.635, 2.477], [4.453, 5.405, 6.586], [1.227, 0.602, 7.717], [3.276, 0.702, 6.177], [1.017, 9.131, 9.241], [5.967, 8.387, 10.477], [2.504, 2.802, 1.077], [8.637, 9.977, 10.527], [6.233, 5.599, 0.678], [1.247, 3.308, 9.538], [3.11, 4.358, 3.493]], "N": [[0.809, 7.357, 8.841], [6.837, 10.184, 10.948], [2.642, 8.536, 1.663], [5.3, 4.211, 10.734], [5.281, 7.198, 0.722], [8.028, 3.079, 9.881], [9.236, 5.745, 8.912], [9.32, 10.775, 6.055], [6.488, 4.44, 2.314], [8.393, 10.262, 8.695], [5.569, 1.47, 9.101], [6.197, 0.129, 6.79], [0.298, 10.403, 2.574], [1.186, 10.174, 10.783], [0.182, 10.176, 8.035], [6.678, 9.405, 4.931], [8.296, 5.737, 0.583], [5.991, 1.724, 0.938], [9.62, 3.404, 2.394], [3.954, 10.629, 4.903], [5.353, 9.379, 9.053], [2.877, 2.562, 10.232], [3.731, 2.903, 2.436], [2.141, 4.882, 9.117], [3.108, 0.114, 8.064]], "O": [[1.558, 1.088, 6.008], [0.482, 5.675, 6.944], [4.224, 2.153, 6.309], [2.875, 8.817, 9.379], [1.44, 4.185, 1.35], [5.981, 6.203, 6.464], [4.368, 8.933, 6.767], [9.049, 8.303, 10.964], [3.098, 5.965, 2.717], [7.853, 8.493, 2.53], [1.598, 3.821, 4.246], [7.776, 1.162, 4.144], [4.179, 4.726, 4.961], [5.468, 10.401, 2.294], [2.995, 6.373, 6.999], [9.722, 0.169, 0.351], [0.706, 2.224, 8.259], [4.976, 7.905, 3.436], [4.051, 10.899, 0.14], [4.546, 4.257, 7.919], [9.469, 8.17, 7.1], [8.781, 6.129, 3.219], [0.831, 7.992, 4.139], [6.901, 7.211, 9.512], [7.032, 2.849, 6.736], [10.734, 3.65, 10.489], [10.757, 7.391, 1.793], [0.932, 1.647, 1.201]], "Si": [[5.672, 0.081, 0.818], [1.709, 6.145, 8.033], [5.288, 10.056, 5.73], [3.916, 9.527, 8.279], [9.603, 9.873, 7.47], [0.274, 0.003, 0.968]], "Sr": [[6.951, 4.789, 8.183], [10.63, 1.366, 4.336], [6.449, 6.2, 4.142], [9.545, 8.778, 4.454], [6.889, 8.194, 7.333], [2.115, 3.557, 6.462], [9.108, 1.851, 8.102], [5.863, 2.645, 4.441], [0.176, 5.598, 3.66], [3.088, 0.173, 2.799], [2.995, 7.904, 4.968], [8.239, 1.379, 1.848], [1.474, 6.357, 0.266]]}}, "run_times": ["melt and quench on the learned potential PET-MAD-S 1.6 (with VASP's single points, to correct its pressure), 6 runs (97 to 104 atoms): 5,603 to 7,976 s each on 4 vCPUs (AMD EPYC).", "r²SCAN+rVV10 relaxation in VASP, 6 runs (97 to 104 atoms): 249 to 495 s each on 16 vCPUs (AMD EPYC).", "r²SCAN response to a field in VASP, 4 runs (97 to 104 atoms): 796 to 2,337 s each on 16 vCPUs (AMD EPYC, Intel Xeon).", "r²SCAN+rVV10 force constants in VASP, 4 runs (97 to 104 atoms): 403 to 701 s each on 16 vCPUs (AMD EPYC, Intel Xeon).", "r²SCAN+rVV10 elastic constants in VASP, 6 runs (97 to 104 atoms): 475 to 977 s each on 16 vCPUs (AMD EPYC, Intel Xeon).", "HSE06 levels in VASP, 4 runs (97 to 104 atoms): 87 to 143 s each on 16 vCPUs (AMD EPYC).", "r²SCAN optical spectrum in VASP, 4 runs (97 to 104 atoms): 234 to 587 s each on 16 vCPUs (AMD EPYC, Intel Xeon)."]}